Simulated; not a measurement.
{"formula": "Sr3Pd8In", "space_group": "R3m", "property": "plasma frequency and Fermi velocity", "method": {"name": "r²SCAN", "program": "The DFT code and BoltzTraP2 26.3.1", "known_error": "In our tests on 28 metals, its plasma frequencies missed the measured ones by 13% in the median and were mostly too high, most of all in the magnets Fe and FeSn, at 1.7 and 2.6 times the measured."}, "notes": ["BoltzTraP2 interpolated the bands from 663 irreducible k-points. The sums over the Fermi surface are at 300 K, without spin–orbit coupling. The plasma frequency is Drude's, unscreened. All electrons are taken to have one mean free path λ, which isn't calculated. Correlations that make electrons heavier are left out."], "structure": {"cell": {"a": 5.489, "c": 26.941}, "sites": [["Sr", "3a", 0, 0, 0], ["Sr", "3a", 0, 0, 0.1272], ["Sr", "3a", 0, 0, 0.5071], ["Pd", "3a", 0, 0, 0.3149], ["Pd", "3a", 0, 0, 0.8155], ["Pd", "9b", 0.1664, 0.8336, 0.9003], ["Pd", "9b", 0.1682, 0.8318, 0.3971], ["In", "3a", 0, 0, 0.6298]], "relaxed_in": "r²SCAN", "starting_structure": "a calculated one from the Alexandria database"}, "values": {"plasma_frequency_eV": 2.75, "rms_fermi_velocity_1e5_m_per_s": 3.91, "resistivity_times_mean_free_path_1e-16_ohm_m2": 26.7, "lowest_plasma_frequency_eV": 2.43, "highest_plasma_frequency_eV": 2.89, "resistivity_times_mean_free_path_along_best_axis_1e-16_ohm_m2": 24.5, "resistivity_times_mean_free_path_along_worst_axis_1e-16_ohm_m2": 32.4}, "ground_state": {"method": "r²SCAN", "program": "dft", "energy_above_hull_meV_per_atom": 43, "magnetic_order": "none"}, "notes_on_the_results": {"notes": ["The plasma frequency is 2.89 eV in the ab plane and 2.43 along c, with a root mean square of 2.75. On their own k-mesh, these sums have 0.37 states per eV and atom at the Fermi level.", "The resistivity times λ is 24.5 × 10⁻¹⁶ Ω m² in the ab plane and 32.4 along c, with a harmonic mean of 26.7."]}, "run_times": {"this_property": ["r²SCAN single point with band energies (12 atoms, 196 k-points, bands at 48 k-points): 33 s on 4 vCPUs (AMD EPYC).", "r²SCAN single point with band energies, 6 runs (12 atoms, 196 k-points): from 13 s (bands at 98 k-points) to 75 s (bands at 663 k-points) on 16 vCPUs (AMD EPYC), summing to 4.1 min.", "BoltzTraP2, band interpolation and Boltzmann transport, 4 runs (12 atoms, 8 bands): from 3 s (98 irreducible k-points) to 5 s (663 irreducible k-points) on 4 vCPUs (Intel Xeon), summing to 15 s.", "Together these used 69 vCPU-minutes."]}}